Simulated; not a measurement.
{"formula": "CeY3Ru3", "space_group": "R3m", "property": "optical response and colour of a metal", "method": {"name": "r²SCAN", "program": "dft", "known_error": "In our tests on 21 metals, its reflectance near 633 nm missed the measured one by 4 percentage points in the median, but by 19 to 28 in copper, TiN and AuAl₂, and in an earlier test by 38 in VN."}, "notes": ["The spectrum is that of independent particles, without local fields or spin–orbit coupling. The free electrons' damping isn't calculated, but taken as 0.1 eV. The transitions between bands are smeared by 0.1 eV, and their lifetimes, which would smooth peaks and dips, are left out.", "A reflectance is a flat surface's at normal incidence, and the colour is that of its mirror reflection in daylight. They and ε are means over polarisations. The film is free-standing and has that mean ε, and the sunlight is AM1.5G. The sphere is far smaller than the wavelength, and a value for a range is a mean over photon energy.", "Correlation, which makes the electrons of a narrow f band heavier, is left out, so the real plasma energies are probably lower. r²SCAN misplaces the f levels of Ce, so the transitions from or to them are unreliable.", "The lowest plasmon is taken as the first energy at which ε₁ rises through zero with an ε₂ under 2, or under 5 if that zero is sharp. The strongest peak of energy loss can lie far higher. Over 8 eV ε₁ often grazes zero, so the plasmon can be many eV wide, and another zero could have counted. Its energy hasn't been tested against measurement.", "The remaining notes are on the crystal's structure and ground state.", "r²SCAN leaves the 4f electron of trivalent Ce at the Fermi level, which can make an insulator a metal. A partly filled 4f shell has several states in r²SCAN, and a calculation can end in one that is up to 0.1 eV per atom above the lowest."], "caution": "The crystal's structure or ground state is in some doubt; see the notes after the results.", "values": {"unscreened_plasma_energy_of_free_electrons_eV": 2.93, "polarisation_of_plasmon_and_onset": "none, as they are those of the mean ε", "lowest_plasmon_eV": 12.2, "interband_onset_eV": null, "reflectance_percent": {"450 nm": 51, "550 nm": 53, "633 nm": 54, "650 nm": 54}, "permittivity_at_633_nm": {"ε1": 4.4, "ε2": 24}, "interband_ε2": {"0.5 eV": 57, "0.75 eV": 32, "1 eV": 34, "1.25 eV": 31, "1.5 eV": 26, "2 eV": 24, "3 eV": 19, "5 eV": 7.8}, "colour_CIELAB": {"L*": 78, "a*": 1, "b*": 2, "C*": 2}, "sunlight_absorbed_by_an_opaque_piece_percent": 44, "daylight_through_a_10_nm_film_percent": 20, "width_of_hyperbolic_range_eV": 0.0, "absorption_of_a_small_sphere_in_water_um2_per_um3": {"400 to 700 nm": 12, "700 to 1350 nm": 4.4}, "mean_interband_ε2_from_800_to_2500_nm": 34}, "structure": {"cell": {"a": 9.41, "c": 6}, "sites": [["Ce", "3a", 0, 0, 0], ["Y", "9b", 0.1369, 0.8631, 0.4617], ["Ru", "9b", 0.1552, 0.8448, 0.9464]], "relaxed_in": "r²SCAN", "starting_structure": "a calculated one from the Alexandria database"}, "ground_state": {"method": "r²SCAN", "program": "dft", "energy_above_hull_meV_per_atom": 18, "magnetic_order": "none"}, "notes_on_the_results": {"notes": ["The mean ε₁ first rises through zero at 0.39 eV, but with an ε₂ of 73 that is too damped to count as a plasmon. The lowest zero that is sharp, or has little loss, is the plasmon at 12.20 eV.", "The mean ε₂ of the transitions between bands is already over 1 at 0.3 eV, the lowest energy that is looked at, so no onset is given. A clear window, in which it stays under 1 just above the plasmon, is looked for only where the plasmon lies under 5 eV.", "The absorption of a small sphere of it in water has no strong, clear peak between 0.5 and 5 eV, but rises to 68 μm² per μm³ by 5 eV. The sphere's plasmon needs ε₁ near −3.5 and a small ε₂.", "From 0.37 eV to 0.77 eV, ε₁ is negative for one polarisation and positive for another, and that is the widest of several such stretches. But to count as hyperbolic it has to be larger in size than ε₂ in both, and no such range is 0.05 eV wide. Within that stretch it comes nearest at 0.70 eV, where ε is 6.9 + 38i across c and −5.8 + 36i along c.", "The remaining notes are on the crystal's structure and ground state.", "Another structure of this formula, one built by analogy with a form of Y₃Ru₃Al, in space group Cmcm, lies 9 meV per atom below the crystal."]}, "run_times": {"this_property": ["r²SCAN single point with independent-particle optics (7 atoms, 8×8×8 k-mesh, 133 bands, k·p interpolation between the k-points): 96 s on 4 vCPUs (Intel Xeon)."]}}